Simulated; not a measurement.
{"formula": "HoMoB4", "space_group": "Pbam", "property": "point defect", "of": {"defect": "B vacancy", "site": ["B", "4h", 0.2132, 0.8139, 0.5]}, "method": {"name": "r²SCAN supercell at one k-point, searched from several starting structures in PBEsol, corrected for its size, and set against HSE06's band edges", "program": "VASP 6.6.1, with our DFT code for the band edges and the permittivity, and pydefect 0.10.1 for the correction"}, "notes": ["The remaining notes are on the crystal's structure and ground state.", "Ho is calculated as trivalent, with its 4f electrons held in the core, so their moment and levels are left out. Its PAW file is pslibrary's, regenerated with an added f projector that was set by agreement with VASP.", "In an intermetallic compound, boride, carbide or silicide of a transition metal, the gap in r²SCAN can be too wide as well as too narrow."], "caution": "Some of these results are doubtful; see the notes after them.", "values": {"host_band_gap_eV": 0.51, "stable_charges": [1, 0], "further_charges_may_be_stable": true, "transition_levels": [{"charges": "+1/0", "above_valence_band_eV": 0.27, "below_conduction_band_eV": 0.23}], "formation_energy_with_fermi_level_at_valence_band_top_eV": {"+1": 1.98, "0": 2.25}, "formation_energy_with_fermi_level_in_mid_gap_eV": 2.23, "growth_for_these_energies": {"favours_the_defect": "most", "chemical_potentials_from_elements_at_0_K_eV": {"B": -0.77}, "in_equilibrium_with": ["solid HoMoB₃ from the Materials Project"]}, "opposite_growth": {"chemical_potentials_from_elements_at_0_K_eV": {"B": -0.26}, "in_equilibrium_with": ["solid HoB₄ from the Materials Project", "solid HoMo₃B₇ from the Materials Project"], "adds_to_formation_energy_eV": 0.51}, "unpaired_electrons": {"+1": 0, "0": 1}, "capture_of_a_carrier": {"charge_before": 0, "captures": "hole", "zero_phonon_line_eV": 0.27, "relaxation_energy_eV": 0.1, "mean_phonon_energy_meV": 46, "huang_rhys_factor": 2.2, "classical_barrier_to_nonradiative_capture_eV": 0.08, "emission_peak_if_radiative_eV": null, "emission_width_at_300_K_eV": null}}, "structure": {"cell": {"a": 6.003, "b": 11.597, "c": 3.609}, "sites": [["Ho", "4g", 0.1274, 0.1494, 0], ["Mo", "4g", 0.129, 0.4168, 0], ["B", "4h", 0.0238, 0.6937, 0.5], ["B", "4h", 0.1142, 0.5476, 0.5], ["B", "4h", 0.1333, 0.9682, 0.5], ["B", "4h", 0.2132, 0.8139, 0.5]], "relaxed_in": "r²SCAN", "starting_structure": "a calculated one from the Materials Project"}, "ground_state": {"method": "r²SCAN", "program": "our DFT code", "energy_above_hull_meV_per_atom": 0, "magnetic_order_without_4f_moments": "none"}, "notes_on_the_results": {"notes": ["Charges from +3 to −1 were calculated, in a supercell of 96 atoms whose images lie 9.4 Å apart. There, at one mean-value k-point, away from Γ, VASP relaxed 15 defect structures with PBEsol, and then, with r²SCAN, the best at each charge that the defect held. A relaxation stops, often at its first step in the second functional, once it is predicted to gain under 4 meV more in the first or 8 meV in the second, and that gain is counted. One that runs out of steps may have up to 50 meV left. The size correction (after Kumagai and Oba) uses a static permittivity of 29 to 35 by axis, from our DFT code's perturbation theory with r²SCAN. That functional gives this crystal a direct gap of only 0.46 eV, so the permittivity is a rough one, from a coarse k-mesh that avoids the points of high symmetry. Of three sites it is on the one that is lowest at a charge of +1, by 0.59 and 0.83 eV in PBEsol. Its other charges were started only there, and on another site its levels may differ. Of the four sites that B has, only three were calculated.", "Aligned by the mean electrostatic potential, HSE06's valence-band top lies 0.24 eV below r²SCAN's, and its conduction-band bottom 0.04 eV below r²SCAN's, whose gap is 0.31 eV with the supercell's settings. The 4f electrons of Ho are held in the core, so any band edge, level or trapping that they would bring is left out. Unless it is said below, a deep level stays put while those edges move, so its depth changes by that edge's shift.", "At a charge of +1, its 3 nearest B (at first 1.80 to 1.87 Å away) move about 0.2 Å outwards. At a charge of 0, with one unpaired electron and 38% of the atoms' spin on one B and two Mo, its 3 nearest B (at first 1.80 to 1.87 Å away) move about 0.2 Å outwards.", "At a charge of 0 the defect can capture a hole from the valence-band top, which frees 0.27 eV. The atoms then move, by 1.1 amu^½ Å in mass-weighted distance, and give 0.10 eV to phonons, so the emission peaks at 0.17 eV. By the forces that set off that motion, the phonons' mean energy is 46 meV, and so the Huang–Rhys factor is 2.2. That makes the band 0.16 eV wide at half its height in the cold, and 0.19 eV at 300 K. The two states' parabolas cross 0.08 eV up, which is the classical barrier to capture without light. Any error in HSE06's gap passes into these energies. Stiff modes rule the phonons' mean energy, so the Huang–Rhys factor is a lower bound. By these energies so much of what the capture frees goes to phonons that it would hardly give light, so its peak and width are only for information. In our tests in GaN, this method's emission peaks were 0.15 to 0.9 eV too low.", "These further numbers aren't settled. A state at a charge of −1 isn't counted, since a carrier is too loosely held for this method to be trusted on its energy. If it is counted, then by r²SCAN's own states, at +1, 0 and −1, (0/−1) lies 0.02 eV below the conduction-band bottom. A carrier in a wide orbital is counted from its band edge there, and moves with it from r²SCAN to HSE06. The energy of so spread an electron depends on the cell. At its one k-point, the perfect crystal's lowest empty level lies 0.23 eV above the conduction-band bottom."], "on_the_method": {"known_error": "This sort of defect wasn't checked systematically, but donors' levels deeper than 0.1 eV were 0.4 eV from measured ones on average, and anion vacancies' 0.6 eV; formation energies were 0.5 eV off for Schottky and Frenkel pairs, nearly all in halides, and a like calculation of neutral oxygen vacancies was 0.8 eV off."}}, "run_times": {"this_property": ["Our DFT code, r²SCAN single point (24 atoms, 32 k-points): 18 s on 4 vCPUs (Intel Xeon).", "Our DFT code, HSE06 single point with band energies (24 atoms, 64 k-points, bands at 6 k-points): 5.6 min on 16 vCPUs (Intel Xeon).", "Our DFT code, r²SCAN single point with band energies (24 atoms, 72 k-points, bands at 4 k-points): 20 s on 4 vCPUs (Intel Xeon).", "Our DFT code, r²SCAN DFPT permittivity and Born charges with their ground state (24 atoms, 30 k-points): 70 s on 16 vCPUs (AMD EPYC).", "Our DFT code, r²SCAN DFPT Γ-point phonons with their ground state (24 atoms, 30 k-points): 23 min on 16 vCPUs (Intel Xeon).", "pydefect, finite-size charge corrections, 17 runs: 2 to 4 s each on 4 vCPUs, summing to 46 s.", "Its runs, timed or not, include those on the perfect crystal, and any on an element, but not those behind its hull of competing phases."]}}